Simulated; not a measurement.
{"formula": "Na3Mn2TaSe6", "space_group": "C2/m", "property": "refractive index and optical absorption", "method": {"name": "r²SCAN by independent particles, moved to HSE06's gap, without excitons, local fields, phonons or spin–orbit coupling", "program": "dft", "known_error": "We have no test on magnets, and in our tests on 54 other crystals with direct gaps over 1.2 eV, it missed the refractive index measured below the gap by 3% on average."}, "notes": ["In a magnet one shift for all transitions is crude, and those within an ion's own shell, which colour many such crystals, are missing.", "HSE06 can hold up moments and open a false gap in a compound that is really a metal, as many with one d electron or a mixed valence are.", "The onsets share the error of HSE06's gap. In our tests on 44 magnetic insulators of 3d metals, HSE06 missed the measured gap, mostly an edge of absorption, by 0.7 eV on average, and was usually too wide.", "Coordinates of k are in the reciprocal axes of the conventional cell.", "The remaining notes are on the crystal's structure and ground state.", "r²SCAN can choose the wrong magnetic order, or give one to a crystal that really has none."], "caution": "Some of these results are doubtful; see the notes after them.", "structure": {"cell": {"a": 6.722, "b": 11.648, "c": 7.179, "beta": 108.24}, "sites": [["Na", "2a", 0, 0, 0], ["Na", "4g", 0, 0.3302, 0], ["Mn", "4h", 0, 0.1661, 0.5], ["Ta", "2d", 0, 0.5, 0.5], ["Se", "4i", 0.2517, 0, 0.7145], ["Se", "8j", 0.2319, 0.3396, 0.7148]], "relaxed_in": "r²SCAN", "starting_structure": "a calculated one from the Alexandria database"}, "values": {"refractive_index_at_long_wavelengths": 3.0, "electronic_permittivity": 9.02, "refractive_index_at_589_nm": 2.78, "refractive_index_at_589_nm_by_polarisation": {"along a": 2.65, "along b": 2.76, "perpendicular to the ab plane": 2.96}, "birefringence_at_long_wavelengths": 0.565, "birefringence_at_589_nm": 0.307, "abbe_number": null, "onset_of_direct_absorption_at_1_per_μm_eV": 1.21, "onset_above_band_gap_eV": 0.09, "onset_of_direct_absorption_at_10_per_μm_eV": 1.54, "direct_absorption_at_589_nm_per_μm": 21, "efficiency_of_an_ideal_solar_cell_0.5_μm_thick_by_direct_absorption_percent": 30.3}, "ground_state": {"method": "r²SCAN", "program": "dft", "energy_above_hull_meV_per_atom": 22, "magnetic_order": "antiferromagnetic"}, "notes_on_the_results": {"notes": ["Every transition is moved up by 0.57 eV, which makes the least direct gap 1.15 eV, as in HSE06. The band gap in HSE06 is 1.12 eV, and without phonons nothing is absorbed between the two.", "The transition across r²SCAN's least direct gap, at the zone-boundary point k = (0, 1, 0), is weak: its Kane energy 2|p|²/m is 0.33 eV, as a mean over polarisations. The first transition at that point whose mean Kane energy is 1 eV or more lies 2.05 eV higher.", "Some polarisation reaches 1 per μm at 1.15 eV, and at 1.54 eV all of them do, a spread of 0.39 eV. The first polarisation lies along a and the last perpendicular to the ab plane, 89° apart.", "Up to 8 eV, the mean ε₂, smoothed by 0.1 eV, has peaks of 9.3 at 1.7 eV, 5.8 at 2.7 eV, 5.6 at 3.2 eV and 7.2 at 6.5 eV.", "Light of 589 nm lies above the direct gap, so the index there is the real part of a complex one, which we haven't tested and which can change fast with the wavelength. The mean index rises by 0.5071 from 656 to 486 nm, for an Abbe number of 3.5, which doesn't count, since the crystal absorbs at or near those wavelengths.", "Sunlight (AM1.5G) offers 43.9 mA/cm² above the band gap of 1.12 eV, of which a film 500 nm thick on a mirror, with no reflection at its front, absorbs 40.0. With only the radiative loss of a perfect absorber with that gap, a film's efficiency would be 30.3%.", "The remaining notes are on the crystal's structure and ground state.", "Without a U, the gap in r²SCAN of a compound with moments on an open d shell can be several times too narrow."]}, "run_times": {"this_property": ["HSE06 single point with band energies (12 atoms, 3×3×3 k-mesh, bands at 6 k-points, spin-polarised): 1.8 min on 16 vCPUs (Intel Xeon).", "r²SCAN single point with independent-particle optics (12 atoms, 160 k-points, 80-point k-mesh for the optics, 149 bands, k·p interpolation between the k-points, spin-polarised): 2.2 min on 16 vCPUs (Intel Xeon).", "r²SCAN single point with independent-particle optics (12 atoms, 160 k-points, 1 k-point for the optics, 33 empty bands, spin-polarised): 1.7 min on 16 vCPUs (Intel Xeon).", "Together these used 92 vCPU-minutes."]}}